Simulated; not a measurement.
{"formula": "Mg4Ir7Si6", "space_group": "Im-3m", "property": "relaxed structure and formation energy", "method": {"name": "r²SCAN", "program": "dft", "known_error": "On alloys and other crystals with few anions or none in our tests, it missed measured formation enthalpies by 0.05 eV per atom and volumes by 1.5% on average. Its competing phases and elements may have used any of our builds. Put on one zero, their energies agreed within 0.13 meV per atom in nine of ten, but about one magnetic run in fifty ended in another state."}, "notes": ["A learned potential took the relaxation's first steps, and DFT finished it. No distortion of lower symmetry was looked for, except any that an order of spins or orbitals brings, so the crystal may be unstable against one.", "The values with spin–orbit coupling rest on a further run, with no atom moved. All the others leave it out.", "The hull is built from a list of measured and predicted phases of these elements, in the same method. Most of those were relaxed by a learned potential and then loosely by DFT, which in a few left the potential's cell as it was.", "In our tests the cohesive energies of 22 transition metals missed by 0.4 eV per atom on average, and a compound carries its elements' errors in proportion.", "The states at the Fermi level are averaged over about 0.1 eV.", "A label such as Ir1 counts that element's sites, in the structure's order.", "The formation energy is relative to hcp Mg, fcc Ir and diamond Si.", "Our list of phases has no other structure of this formula, so none was compared."], "structure": {"cell": {"a": 7.955}, "sites": [["Mg", "8c", 0.25, 0.25, 0.25], ["Ir", "2a", 0, 0, 0], ["Ir", "12d", 0.25, 0, 0.5], ["Si", "12e", 0.3137, 0, 0]], "relaxed_in": "r²SCAN", "before_relaxation": {"source": "a calculated one from the Alexandria database", "space_group": "Im-3m", "cell": {"a": 8.01}, "sites": [["Mg", "8c", 0.25, 0.25, 0.25], ["Ir", "2a", 0, 0, 0], ["Ir", "12d", 0.25, 0, 0.5], ["Si", "12e", 0.3126, 0, 0]]}}, "values": {"formation_energy_eV_per_atom": -0.664, "energy_above_hull_meV_per_atom": 74, "cohesive_energy_eV_per_atom": 5.65, "band_gap_eV": 0.0, "states_at_fermi_level_per_eV_per_atom": 0.43, "unenhanced_sommerfeld_coefficient_mJ_per_K2_per_mol_of_atoms": 1.01, "density_g_per_cm3": 10.63, "volume_Å3_per_atom": 14.81, "magnetic_order": "none", "formation_energy_with_spin_orbit_eV_per_atom": -0.656, "band_gap_with_spin_orbit_eV": 0.0, "states_at_fermi_level_with_spin_orbit_per_eV_per_atom": 0.43, "dimensions_of_bonding": 3, "is_polar": false, "nearest_neighbours_Å": {"Ir–Si": 2.48, "Mg–Ir": 2.81}, "neighbours": {"Mg": "6 Ir at 2.81 Å and 6 Si at 2.86 Å [distorted cuboctahedron]", "Ir1": "6 Si at 2.50 Å [octahedron]", "Ir2": "4 Si at 2.48 Å, 4 Ir at 2.81 Å and 4 Mg at 2.81 Å", "Si": "5 Ir (4 at 2.48 and 1 at 2.50 Å) and 4 Mg at 2.86 Å"}, "shortest_distances_of_other_pairs_Å": {"Si–Si": 2.96, "Mg–Mg": 3.98}, "lowest_mixture_of_other_formulas": [{"formula": "MgIrSi", "space_group": "Pnma", "share_of_atoms": 0.529, "formation_energy_eV_per_atom": -0.757, "structure_is_from": "OQMD"}, {"formula": "Mg4Ir13Si9", "space_group": "Pmmn", "share_of_atoms": 0.382, "formation_energy_eV_per_atom": -0.713, "structure_is_by_analogy": true}, {"formula": "IrSi", "space_group": "Pnma", "share_of_atoms": 0.088, "formation_energy_eV_per_atom": -0.731, "structure_is_from": "the Materials Project"}], "energy_above_that_mixture_meV_per_atom": 74}, "notes_on_the_results": {"notes": ["The relaxed crystal is itself among the listed phases, one from Alexandria.", "No lower state came from starting with parallel or opposed spins."]}, "run_times": {"relaxation_and_ground_state": ["The learned potential PET-MAD, first guess at the structure, which DFT may not use (17 atoms): 19 s on 4 vCPUs (AMD EPYC).", "r²SCAN single point, 11 runs: from 5 s (17 atoms, 5×5×5 k-mesh, light settings) to 46 s (34 atoms, 108 k-points, spin-polarised, light settings) on 4 vCPUs, summing to 2.8 min.", "r²SCAN single point (34 atoms, 108 k-points, spin-polarised, light settings): 25 s on 16 vCPUs (AMD EPYC).", "r²SCAN relaxation (17 atoms, 6×6×6 k-mesh, 5 steps): 25 s on 4 vCPUs (Intel Xeon Platinum 8488C).", "r²SCAN single point with band energies (17 atoms, 6×6×6 k-mesh, bands at 50 k-points): 32 s on 4 vCPUs (Intel Xeon Platinum 8488C).", "r²SCAN single point with density of states (17 atoms, 5×5×5 k-mesh, 10×10×10 k-mesh for the density of states): 12 s on 4 vCPUs (Intel Xeon 6975P-C).", "r²SCAN+SOC single point with density of states (17 atoms, 5×5×5 k-mesh, 10×10×10 k-mesh for the density of states): 12 s on 16 vCPUs (AMD EPYC).", "Together these used 27 vCPU-minutes."]}}